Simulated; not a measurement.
{"formula": "V5Rh4Ir", "space_group": "P4/mmm", "property": "optical response and colour of a metal", "method": {"name": "r²SCAN", "program": "dft", "known_error": "In our tests on 21 metals, its reflectance near 633 nm missed the measured one by 4 percentage points in the median, but by 19 to 28 in copper, TiN and AuAl₂, and in an earlier test by 38 in VN."}, "notes": ["The spectrum is that of independent particles, without local fields or spin–orbit coupling. The free electrons' damping isn't calculated, but taken as 0.1 eV. The transitions between bands are smeared by 0.1 eV, and their lifetimes, which would smooth peaks and dips, are left out.", "A reflectance is a flat surface's at normal incidence, and the colour is that of its mirror reflection in daylight. They and ε are means over polarisations. The film is free-standing and has that mean ε, and the sunlight is AM1.5G. The sphere is far smaller than the wavelength, and a value for a range is a mean over photon energy.", "These are the figures of the magnetic order that is given, and can change much with that order. The plasma energy and colour can be far off if the moments are false.", "The lowest plasmon is taken as the first energy at which ε₁ rises through zero with an ε₂ under 2, or under 5 if that zero is sharp. The strongest peak of energy loss can lie far higher. Over 8 eV ε₁ often grazes zero, so the plasmon can be many eV wide, and another zero could have counted. Its energy hasn't been tested against measurement."], "caution": "The crystal's structure or ground state is in some doubt; see the notes after the results.", "structure": {"cell": {"a": 2.734, "c": 18.082}, "sites": [["V", "1a", 0, 0, 0], ["V", "2g", 0, 0, 0.1997], ["V", "2g", 0, 0, 0.3998], ["Rh", "2h", 0.5, 0.5, 0.1006], ["Rh", "2h", 0.5, 0.5, 0.2983], ["Ir", "1d", 0.5, 0.5, 0.5]], "relaxed_in": "r²SCAN", "starting_structure": "a calculated one from the Alexandria database"}, "values": {"unscreened_plasma_energy_of_free_electrons_eV": 6.12, "least_unscreened_plasma_energy_over_polarisations_eV": 5.34, "polarisation_of_plasmon_and_onset": "across c", "lowest_plasmon_eV": 11.67, "interband_onset_eV": null, "reflectance_percent": {"450 nm": 65, "550 nm": 66, "633 nm": 65, "650 nm": 64}, "permittivity_at_633_nm": {"ε1": 2.6, "ε2": 44}, "interband_ε2": {"0.5 eV": 37, "0.75 eV": 22, "1 eV": 21, "1.25 eV": 30, "1.5 eV": 39, "2 eV": 43, "3 eV": 25, "5 eV": 10}, "colour_CIELAB": {"L*": 85, "a*": -1, "b*": 0, "C*": 1}, "sunlight_absorbed_by_an_opaque_piece_percent": 35, "daylight_through_a_10_nm_film_percent": 9, "width_of_hyperbolic_range_eV": 0.0, "absorption_of_a_small_sphere_in_water_um2_per_um3": {"400 to 700 nm": 7.7, "700 to 1350 nm": 3.7}, "mean_interband_ε2_from_800_to_2500_nm": 28}, "ground_state": {"method": "r²SCAN", "program": "dft", "energy_above_hull_meV_per_atom": 51, "magnetic_order": "antiferromagnetic", "kind_of_order_is_decided_in_this_method": false}, "notes_on_the_results": {"notes": ["The free electrons' plasma energy is 6.12 eV (6.5 across c and 5.3 along c). The plasmon is given for light polarised across c, where the crystal conducts best. That polarisation's ε₁ first rises through zero at 1.04 eV, but with an ε₂ of 29 that is too damped to count as a plasmon. The lowest zero that is sharp, or has little loss, is the plasmon at 11.67 eV.", "Up to 8 eV, the mean ε₂ of the transitions between bands has a local peak of 44 at 1.9 eV. For light polarised across c, the ε₂ of the transitions between bands is already over 1 at 0.3 eV, the lowest energy that is looked at, so no onset is given. A clear window, in which it stays under 1 just above the plasmon, is looked for only where the plasmon lies under 5 eV.", "At 633 nm, by axis, ε is −0.30 + 47i across c and 8.4 + 39i along c. Depending on the polarisation, it reflects 66% across c and 61% along c, a contrast of 5 points.", "Between 0.5 and 5 eV, a small sphere of it in water absorbs with its most prominent peak at 1.05 eV, where its cross-section for each volume is 4.6 μm² per μm³ and ε is −5.2 + 18i for the polarisation that absorbs most. By 5 eV that cross-section has risen further, to 44. The sphere's plasmon needs ε₁ near −3.5 and a small ε₂.", "From 1.96 eV to 2.21 eV, ε₁ is negative for one polarisation and positive for another, and that is the widest of several such stretches. But to count as hyperbolic it has to be larger in size than ε₂ in both, and no such range is 0.05 eV wide. Within that stretch it comes nearest at 2.10 eV, where ε is −3.5 + 44i across c and 3.2 + 38i along c.", "The remaining notes are on the crystal's structure and ground state.", "The magnetic order is undecided, since the lowest states are too close to rank with confidence. DFT often gives a metal weak moments that the real one lacks, so this one's may not be real."]}, "run_times": {"this_property": ["r²SCAN single point with independent-particle optics (10 atoms, 676 k-points, 338-point k-mesh for the optics, 172 bands, k·p interpolation between the k-points, spin-polarised): 3.2 min on 16 vCPUs (AMD EPYC)."]}}